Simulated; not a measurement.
{"formula": "CaMnPtGe2", "space_group": "I-4m2", "property": "altermagnetism and spin splitting", "method": {"name": "r²SCAN", "program": "dft", "known_error": "Its classing of a given order agreed with a second analysis for all 137 antiferromagnets in our tests, so it is as sure as the calculated order and structure."}, "notes": ["In the calculated order, spins are opposed in half of the Mn–Mn pairs at 4.12 Å and in all at 5.82 Å. The real crystal's pattern can be another.", "The values leave out spin–orbit coupling.", "The remaining notes are on the crystal's structure and ground state.", "r²SCAN can give a metal moments that are too large, or that the real one lacks, and can choose the wrong order."], "caution": "The crystal's structure or ground state is in some doubt; see the notes after the results.", "structure": {"cell": {"a": 4.117, "c": 10.857}, "sites": [["Ca", "2a", 0, 0, 0], ["Mn", "2c", 0, 0.5, 0.25], ["Pt", "2d", 0, 0.5, 0.75], ["Ge", "4e", 0, 0, 0.3855]], "relaxed_in": "r²SCAN", "starting_structure": "a calculated one from the Alexandria database"}, "values": {"is_altermagnet": false, "largest_spin_moment_within_a_sphere_μB": 3.68}, "ground_state": {"method": "r²SCAN", "program": "dft", "energy_above_hull_meV_per_atom": 0, "magnetic_order": "antiferromagnetic"}, "notes_on_the_results": {"notes": ["It isn't an altermagnet, since a translation takes one spin's atoms to the other's, which makes the two spins' bands the same at every k-point. None of the orders that were searched is one.", "The remaining notes are on the crystal's structure and ground state.", "In its magnetic order, a distortion strains the crystal by up to 0.4%, which is averaged out in the structure that is given."]}}